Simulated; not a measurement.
{"formula": "SrSmCuS3", "space_group": "Pnma", "property": "band gap", "method": {"name": "HSE06, without phonons or spin–orbit coupling", "program": "our DFT code", "known_error": "In our tests on 80 compounds of Cu or Ag, HSE06 missed the measured gap by 0.35 eV on average, and was usually too narrow."}, "notes": ["Real 4f levels can lie within the gap, and absorb light below it.", "The remaining notes are on the crystal's structure and ground state.", "Sm is calculated as trivalent, with its 4f electrons held in the core, so their moment and levels are left out. Its PAW file is pslibrary's, regenerated with an added f projector that was set by agreement with VASP.", "Sm's empty 4f level may really lie below the conduction band, and narrow the gap."], "caution": "The crystal's structure or ground state is in some doubt; see the notes after the results.", "values": {"band_gap_eV": 2.15, "gap_type": "direct", "valence_top_at": "Γ", "conduction_bottom_at": "Γ", "least_direct_gap_eV": 2.15}, "structure": {"cell": {"a": 10.491, "b": 3.974, "c": 12.983}, "sites": [["Sr", "4c", 0.2154, 0.25, 0.0027], ["Sm", "4c", 0.4813, 0.25, 0.7638], ["Cu", "4c", 0.2688, 0.25, 0.2766], ["S", "4c", 0.1031, 0.25, 0.3952], ["S", "4c", 0.2374, 0.25, 0.6738], ["S", "4c", 0.4501, 0.25, 0.3802]], "relaxed_in": "r²SCAN", "starting_structure": "a measured one from the Crystallography Open Database"}, "ground_state": {"method": "r²SCAN", "program": "our DFT code", "energy_above_hull_meV_per_atom": 0, "band_gap_eV": 1.45, "magnetic_order_without_4f_moments": "none"}, "notes_on_the_results": {"notes": ["The remaining notes are on the crystal's structure and ground state.", "Learned potentials relaxed some other structures of this formula and put them higher, and DFT didn't calculate them, so one may still be lower."]}, "run_times": {"this_property": ["Our DFT code, HSE06 single point (24 atoms, 32 k-points): 2.9 min on 32 vCPUs (AMD EPYC)."]}}